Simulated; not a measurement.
{"formula": "NbRuP", "space_group": "Pnma", "property": "electric field gradients and quadrupole couplings", "method": {"name": "r²SCAN", "program": "dft", "known_error": "In our tests on 74 crystals, 83 quadrupole couplings of various elements lay typically 10% from the measured ones, and within 25% four times in five, though small ones can be far off."}, "notes": ["The gradients are for atoms at rest. Vzz is the tensor's principal value of largest size. A coupling is the size of eQVzz/h, for the isotope's tabulated quadrupole moment Q (Stone, IAEA, INDC(NDS)-0833, 2021)."], "caution": "Some of these results are doubtful; see the notes after them.", "values": {"sites": {"Nb": {"Vzz_1e21_V_per_m2": -5.9, "asymmetry": 0.2, "Vzz_axis": "along c", "isotope": "93Nb", "quadrupole_coupling_size_MHz": 45.7, "highest_NQR_line_MHz": 7.59}, "Ru": {"Vzz_1e21_V_per_m2": -1.84, "asymmetry": 0.4, "isotope": "101Ru", "quadrupole_coupling_size_MHz": 20.4, "highest_NQR_line_MHz": 5.95}, "P": {"Vzz_1e21_V_per_m2": -0.89, "asymmetry": 0.99}}}, "structure": {"cell": {"a": 6.344, "b": 3.718, "c": 7.166}, "sites": [["Nb", "4c", 0.0241, 0.25, 0.172], ["Ru", "4c", 0.1448, 0.25, 0.5625], ["P", "4c", 0.27, 0.25, 0.8758]], "relaxed_in": "r²SCAN", "starting_structure": "a calculated one from the Materials Project"}, "ground_state": {"method": "r²SCAN", "program": "dft", "energy_above_hull_meV_per_atom": 0, "magnetic_order": "none"}, "notes_on_the_results": {"notes": ["By Löwdin's projections, Nb's d orbitals hold 4.33 electrons, and dxy + dx²−y² − (dxz + dyz)/2 − dz² is −0.14, with z along the axis of Vzz. These counts move charge from anions to cations, so they compare only between sites with like neighbours, and to about 0.03 electron. A positive imbalance makes Vzz more positive, but uneven p orbitals, which aren't counted, often outweigh it.", "At Ru and P, a coarser mesh of k-points may change the gradient by up to a quarter, or by 0.04 × 10²¹ V/m² where it is small.", "Where the asymmetry is near 1, Vzz's sign and axis say little."]}, "run_times": {"this_property": ["r²SCAN single point with electric field gradients, 2 runs (12 atoms): 6 s (540 k-points) and 10 s (1,120 k-points) on 16 vCPUs (AMD EPYC).", "r²SCAN single point (12 atoms, 540 k-points): 10 s on 16 vCPUs (AMD EPYC).", "Together these used 6.9 vCPU-minutes."]}}